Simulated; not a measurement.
{"formula": "SrV2O6", "space_group": "Pnma", "property": "refractive index and optical absorption", "method": {"name": "r²SCAN by independent particles, moved to HSE06's gap, without excitons, local fields, phonons or spin–orbit coupling", "program": "dft", "known_error": "In our tests on 54 crystals with direct gaps over 1.2 eV, it missed the refractive index measured below the gap by 3% on average, while Abbe numbers were about a quarter too high, and absorption near the edge was often only half the measured."}, "notes": ["The onsets share the error of HSE06's gap. In our tests on 35 oxides of early transition metals to which it gave over 4 eV, HSE06's gap was always wider than the measured one, mostly an edge of absorption, by 1.0 eV on average.", "Coordinates of k are in the reciprocal axes of the conventional cell.", "The remaining notes are on the crystal's structure and ground state.", "In our tests on thirteen oxides of pentavalent V, the gap in r²SCAN was from 13% narrower than the measured one to 30% wider, and more often wider."], "structure": {"cell": {"a": 9.689, "b": 3.646, "c": 12.715}, "sites": [["Sr", "4c", 0.1338, 0.25, 0.1175], ["V", "4c", 0.0025, 0.25, 0.6324], ["V", "4c", 0.2427, 0.25, 0.4067], ["O", "4c", 0.0336, 0.25, 0.404], ["O", "4c", 0.1711, 0.25, 0.608], ["O", "4c", 0.2817, 0.25, 0.2842], ["O", "4c", 0.3078, 0.25, 0.9307], ["O", "4c", 0.3927, 0.25, 0.4751], ["O", "4c", 0.4744, 0.25, 0.7401]], "relaxed_in": "r²SCAN", "starting_structure": "a measured one from the Crystallography Open Database"}, "values": {"refractive_index_at_long_wavelengths": 2.15, "electronic_permittivity": 4.61, "refractive_index_at_589_nm": 2.22, "refractive_index_at_589_nm_by_polarisation": {"along a": 2.25, "along b": 2.15, "along c": 2.26}, "birefringence_at_long_wavelengths": 0.119, "birefringence_at_589_nm": 0.115, "abbe_number": 22, "onset_of_direct_absorption_at_1_per_μm_eV": 4.36, "onset_above_band_gap_eV": 0.03, "onset_of_direct_absorption_at_10_per_μm_eV": 4.6, "direct_absorption_at_589_nm_per_μm": 0, "efficiency_of_an_ideal_solar_cell_0.5_μm_thick_by_direct_absorption_percent": 0.0}, "ground_state": {"method": "r²SCAN", "program": "dft", "energy_above_hull_meV_per_atom": 0, "magnetic_order": "none"}, "notes_on_the_results": {"notes": ["Every transition is moved up by 1.25 eV, which makes the least direct gap 4.35 eV, as in HSE06. The band gap in HSE06 is 4.33 eV, and without phonons nothing is absorbed between the two.", "The transition across r²SCAN's least direct gap, at a point near k = (0, 0.43, 0), is weak: its Kane energy 2|p|²/m is 0.02 eV, as a mean over polarisations (0.00 along a, 0.06 along b and 0.00 along c). The first transition at that point whose mean Kane energy is 1 eV or more lies 1.12 eV higher.", "The polarisations' onsets lie close together: their spread, from where one reaches 1 per μm to where all do, is 0.03 eV.", "Up to 11 eV, the mean ε₂, smoothed, has peaks of 7.1 at 6.2 eV, 6.2 at 7.9 eV and 4.7 at 9.5 eV."]}, "run_times": {"this_property": ["HSE06 single point with band energies (36 atoms, 12 k-points, bands at 5 k-points): 1.9 min on 16 vCPUs (AMD EPYC).", "r²SCAN single point with independent-particle optics (36 atoms, 48 k-points, 160 empty bands): 37 min on 4 vCPUs (AMD EPYC).", "r²SCAN single point with independent-particle optics (36 atoms, 48 k-points, 1 k-point for the optics, 115 empty bands): 12 s on 16 vCPUs (AMD EPYC).", "Together these used 3.0 vCPU-hours."]}}